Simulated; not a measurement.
{"formula": "Fe3NiPd12", "space_group": "P4/mmm", "property": "orbital make-up of the electronic states", "method": {"name": "r²SCAN, with Löwdin's projections of the states", "program": "our DFT code", "known_error": "In our tests on 61 crystals, our DFT code and VASP agreed within 0.05 eV on a centre and 1 point on a share nine times in ten, but another choice of orbitals often changes a share by 10 to 60% of itself, and typically moves a centre by 0.1 eV, or by 0.3 for an early metal's d and 0.7 for a metal's p."}, "notes": ["Our DFT code projects the states on free atoms' orbitals, made orthogonal by Löwdin's method, and our own script averages over energy, so counts and shares are approximate.", "A shell's centre is the mean energy of the middle 80% of its filled states, over all its element's atoms, and its marks are the means around their 10% and 90% points. Its count includes its share of the bonds, so a formally empty shell has one too.", "Energies are from the Fermi level, and states are counted down to −12 eV. A shell may have gaps between its marks, so its centre is a mean and needn't be a level. Weight in a distant band can pull a mark far out, and the centre too.", "Densities of states are of both spins, and are converged to about 5%, except beside narrow peaks and in dips. Those at the Fermi level are averaged over about 0.1 eV, so beside a steep edge they take in its tail.", "The rest of the states lies in shells that aren't named, such as most elements' outer s, or in no orbital, as between the atoms. Most metals' empty p shells aren't projected on, so their neighbours' counts and shares take in part of that weight.", "The remaining notes are on the crystal's structure and ground state.", "r²SCAN puts the magnetic metals Cr, Fe and Co too low in energy beside many of their compounds, so one that has been made can seem unstable, most of all where that element is among its competing phases.", "r²SCAN can give a metal moments that are too large, or that the real one lacks, and can choose the wrong order."], "values": {"filled_shells": {"Fe 3d": {"electrons_per_atom": 6.3, "centre_eV": -4.07, "lower_mark_eV": -5.6, "upper_mark_eV": -1.3}, "Ni 3d": {"electrons_per_atom": 8.6, "centre_eV": -2.39, "lower_mark_eV": -4.2, "upper_mark_eV": -0.8}, "Pd 4d": {"electrons_per_atom": 9.3, "centre_eV": -2.94, "lower_mark_eV": -5.1, "upper_mark_eV": -1.0}}, "states_at_the_fermi_level_per_eV_per_atom": 0.68, "mean_states_per_eV_per_atom_in_ranges_from_the_fermi_level": {"−1.5 to 0 eV": 1.21, "−0.3 to 0 eV": 0.73, "0 to 0.3 eV": 0.65, "0 to 1.5 eV": 0.79}, "shares_at_the_fermi_level_percent": {"Pd 4d": 62, "Ni 3d": 12, "Fe 3d": 11, "the rest": 15}, "states_at_the_fermi_level_per_eV_per_atom_of_its_element": {"Fe 3d": 0.42, "Ni 3d": 1.3, "Pd 4d": 0.57}}, "structure": {"cell": {"a": 3.859, "c": 15.387}, "sites": [["Fe", "1a", 0, 0, 0], ["Fe", "2g", 0, 0, 0.2531], ["Ni", "1b", 0, 0, 0.5], ["Pd", "1c", 0.5, 0.5, 0], ["Pd", "1d", 0.5, 0.5, 0.5], ["Pd", "2h", 0.5, 0.5, 0.2501], ["Pd", "4i", 0, 0.5, 0.1252], ["Pd", "4i", 0, 0.5, 0.3746]], "relaxed_in": "r²SCAN", "starting_structure": "a calculated one from the Alexandria database"}, "ground_state": {"method": "r²SCAN", "program": "our DFT code", "energy_above_hull_meV_per_atom": 32, "magnetic_order": "ferromagnetic"}, "notes_on_the_results": {"notes": ["Within 1.5 eV of the Fermi level the density of states, per eV and atom and averaged over about 0.1 eV, is highest (2.19) at the lower end of that range. Within 1.5 eV of the Fermi level it is lowest (0.24) at the upper end of that range."]}, "run_times": {"this_property": ["Our DFT code, r²SCAN single point with density of states (16 atoms, 243 k-points, 1,445-point k-mesh for the density of states, spin-polarised): 3.0 min on 16 vCPUs (AMD EPYC)."]}}